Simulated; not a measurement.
{"formula": "LaY4Mg", "space_group": "P4/mmm", "property": "Bader charges", "method": {"name": "r²SCAN, with Bader's analysis of the density", "program": "our DFT code", "known_error": "In our tests on over 100 crystals, our DFT code's and VASP's mean charges of an element differed by 0.01 e in the median, and by about 0.3 e at most, in perchlorates, where our DFT code's match a calculation with all the electrons."}, "notes": ["Sites are numbered by element in the order of the structure's list, and are given only where an element's atoms differ by 0.05 e or more.", "A Bader charge is not an oxidation state: in a salt it's usually smaller, and in an alloy it also counts how the atoms share the space.", "Our own script averages the atoms' charges, and gives any maximum of the density on a bond between two like atoms of a non-metal or metalloid to those atoms.", "The remaining notes are on the crystal's structure and ground state.", "r²SCAN can give a metal moments that are too large, or that the real one lacks, and can choose the wrong order."], "caution": "Some of these results are doubtful; see the notes after them.", "structure": {"cell": {"a": 3.77, "c": 13.674}, "sites": [["La", "1a", 0, 0, 0], ["Y", "2g", 0, 0, 0.3558], ["Y", "2h", 0.5, 0.5, 0.1816], ["Mg", "1d", 0.5, 0.5, 0.5]], "relaxed_in": "r²SCAN", "starting_structure": "a calculated one from the Alexandria database"}, "values": {"mean_charges_e": null}, "ground_state": {"method": "r²SCAN", "program": "our DFT code", "energy_above_hull_meV_per_atom": 24, "magnetic_order": "antiferromagnetic"}, "notes_on_the_results": {"notes": ["A run for this analysis departs from the ground state's: the energy differs by over 25 meV per atom and a moment differs by 0.30 μB. So one of the two isn't converged, or they are in different states. For that reason its figures, which follow, don't count as the crystal's values.", "Bader charges, in e, as each element's mean: La −0.03, Y +0.25 and Mg −0.95.", "Where an element's atoms differ, their charges by site are: Y1 +0.61 and Y2 −0.12.", "The atoms' regions have mean volumes, in Å³, of: La 37.1, Y 31.3 and Mg 31.9."]}, "run_times": {"this_property": ["Our DFT code, r²SCAN single point with Bader charges, 2 runs (6 atoms, 484 k-points, spin-polarised): 3.0 to 3.7 min each on 4 vCPUs (Intel Xeon)."]}}